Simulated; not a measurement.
{"formula": "Y4ScSe5", "space_group": "I4/m", "property": "plasma frequency and Fermi velocity", "method": {"name": "r²SCAN", "program": "The DFT code and BoltzTraP2 26.3.1", "known_error": "In our tests on 28 metals, its plasma frequencies missed the measured ones by 13% in the median and were mostly too high, most of all in the magnets Fe and FeSn, at 1.7 and 2.6 times the measured."}, "notes": ["BoltzTraP2 interpolated the bands from 7644 irreducible k-points. The sums over the Fermi surface are at 300 K, without spin–orbit coupling. The plasma frequency is Drude's, unscreened. All electrons are taken to have one mean free path λ, which isn't calculated. Correlations that make electrons heavier are left out."], "values": {"plasma_frequency_eV": 5.56, "rms_fermi_velocity_1e5_m_per_s": 7.16, "resistivity_times_mean_free_path_1e-16_ohm_m2": 12.0, "lowest_plasma_frequency_eV": 5.42, "highest_plasma_frequency_eV": 5.82, "resistivity_times_mean_free_path_along_best_axis_1e-16_ohm_m2": 11.1, "resistivity_times_mean_free_path_along_worst_axis_1e-16_ohm_m2": 12.5}, "structure": {"cell": {"a": 9.019, "c": 5.71}, "sites": [["Y", "8h", 0.1967, 0.404, 0], ["Sc", "2a", 0, 0, 0], ["Se", "2b", 0, 0, 0.5], ["Se", "8h", 0.0996, 0.7094, 0]], "relaxed_in": "r²SCAN", "starting_structure": "a calculated one from the Alexandria database"}, "ground_state": {"method": "r²SCAN", "program": "dft", "energy_above_hull_meV_per_atom": 19, "magnetic_order": "none"}, "notes_on_the_results": {"notes": ["The plasma frequency is 5.42 eV in the ab plane and 5.82 along c, with a root mean square of 5.56. On their own k-mesh, these sums have 0.54 states per eV and atom at the Fermi level.", "The resistivity times λ is 12.5 × 10⁻¹⁶ Ω m² in the ab plane and 11.1 along c, with a harmonic mean of 12.0."]}, "run_times": {"this_property": ["r²SCAN single point with band energies (10 atoms, 180 k-points, bands at 50 k-points): 23 s on 4 vCPUs (Intel Xeon).", "r²SCAN single point with band energies, 14 runs (10 atoms, 180 k-points): from 14 s (bands at 320 k-points) to 89 s (bands at 1,911 k-points) on 16 vCPUs, summing to 10 min.", "BoltzTraP2, band interpolation and Boltzmann transport, 5 runs (10 atoms, 8 bands): from 7 s (50 irreducible k-points) to 41 s (2,547 irreducible k-points) on 4 vCPUs (AMD EPYC), summing to 80 s.", "BoltzTraP2, band interpolation and Boltzmann transport (10 atoms, 8 bands, 7,644 irreducible k-points): 3.6 min on 32 vCPUs (AMD EPYC).", "Together these used 4.7 vCPU-hours."]}}